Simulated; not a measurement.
{"formula": "RbAg2TaBr8", "space_group": "P-1", "property": "orbital make-up of the electronic states", "method": {"name": "r²SCAN+rVV10, with Löwdin's projections of the states", "program": "our DFT code", "known_error": "In our tests on 61 crystals, our DFT code and VASP agreed within 0.05 eV on a centre and 1 point on a share nine times in ten, but another choice of orbitals often changes a share by 10 to 60% of itself, and typically moves a centre by 0.1 eV, or by 0.3 for an early metal's d and 0.7 for a metal's p."}, "notes": ["Our DFT code projects the states on free atoms' orbitals, made orthogonal by Löwdin's method, and our own script averages over energy, so counts and shares are approximate.", "A shell's centre is the mean energy of the middle 80% of its filled states, over all its element's atoms, and its marks are the means around their 10% and 90% points. Its count includes its share of the bonds, so a formally empty shell has one too.", "Energies are from the valence-band top, and states are counted down to −12 eV, or −17 for Rb 4p, Ta 5d and Br 4p. A shell may have gaps between its marks, so its centre is a mean and needn't be a level. Weight in a distant band can pull a mark far out, and the centre too.", "The shares of the highest filled and the lowest empty state are means over any states that are degenerate with them. Those within 0.3 eV can differ, since a flatter band nearby can outweigh that state.", "The rest of the states lies in shells that aren't named, such as most elements' outer s, or in no orbital, as between the atoms. Most metals' empty p shells aren't projected on, so their neighbours' counts and shares take in part of that weight.", "These states are calculated without spin–orbit coupling, which would split Br 4p, Rb 4p and Ta 5d.", "The remaining notes are on the crystal's structure and ground state.", "r²SCAN+rVV10 puts Cu's and Ag's filled d levels too high, so such a compound's gap is typically 1 to 2 eV too narrow, and can close."], "values": {"filled_shells": {"Rb 4p": {"electrons_per_atom": 6.0, "centre_eV": -10.42, "lower_mark_eV": -10.5, "upper_mark_eV": -10.4}, "Ag 4d": {"electrons_per_atom": 9.9, "centre_eV": -2.64, "lower_mark_eV": -3.8, "upper_mark_eV": -1.1}, "Ta 5d": {"electrons_per_atom": 3.4, "centre_eV": null, "lower_mark_eV": null, "upper_mark_eV": -2.5}, "Br 4p": {"electrons_per_atom": 5.4, "centre_eV": -2.93, "lower_mark_eV": -4.8, "upper_mark_eV": -1.1}}, "shares_within_0.3_eV_of_the_valence_band_top_percent": {"Br 4p": 66, "Ag 4d": 29, "Ta 5d": 3, "the rest": 2}, "shares_within_0.3_eV_of_the_conduction_band_bottom_percent": {"Ta 5d": 68, "Br 4p": 24, "Ag 4d": 1, "the rest": 7}, "shares_of_the_highest_filled_state_percent": {"Br 4p": 69, "Ag 4d": 29, "the rest": 2}, "shares_of_the_lowest_empty_state_percent": {"Ta 5d": 71, "Br 4p": 17, "the rest": 12}}, "structure": {"cell": {"a": 6.534, "b": 7.169, "c": 8.773, "alpha": 70.85, "beta": 81.83, "gamma": 83.25}, "sites": [["Rb", "1a", 0, 0, 0], ["Ag", "2i", 0.4776, 0.4971, 0.8166], ["Ta", "1g", 0, 0.5, 0.5], ["Br", "2i", 0.0463, 0.5083, 0.782], ["Br", "2i", 0.1619, 0.8228, 0.3793], ["Br", "2i", 0.3474, 0.3092, 0.4866], ["Br", "2i", 0.4949, 0.8078, 0.9204]], "relaxed_in": "r²SCAN+rVV10", "starting_structure": "a calculated one from the Alexandria database"}, "ground_state": {"method": "r²SCAN+rVV10", "program": "our DFT code", "energy_above_hull_meV_per_atom": 81, "magnetic_order": "none"}, "notes_on_the_results": {"notes": ["Part of Ta 5d lies far down, among the s bands, which pull its lower mark down to −10.9 eV, and can pull its centre too, which comes out at −4.60 eV, so neither is given as a value.", "The highest energy at which Rb 4p holds most of the states is −10.29 eV, and the next band begins 4.50 eV above that."]}, "run_times": {"this_property": ["Our DFT code, r²SCAN+rVV10 single point with density of states (12 atoms, 100 k-points, 504-point k-mesh for the density of states): 85 s on 16 vCPUs (Intel Xeon)."]}}